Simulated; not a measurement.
{"formula": "Ba3Fe2IrO9", "space_group": "P-3m1", "property": "relaxed structure and formation energy", "method": {"name": "r²SCAN+U (U = 2.5 eV on Fe)", "program": "dft", "known_error": "On oxides and halides with a U in our tests, it missed measured formation enthalpies by 0.03 eV per atom and volumes by 1% on average. Its competing phases and elements may have used any of our builds. Put on one zero, their energies agreed within 0.13 meV per atom in nine of ten, but about one magnetic run in fifty ended in another state."}, "notes": ["A learned potential took the relaxation's first steps, and DFT finished it. No distortion of lower symmetry was looked for, except any that an order of spins or orbitals brings, so the crystal may be unstable against one.", "The values with spin–orbit coupling rest on a further run, with no atom moved and the spins started along c. All the others leave it out.", "The hull is built from a list of measured and predicted phases of these elements, in the same method. Most of those were relaxed by a learned potential and then loosely by DFT, which in a few left the potential's cell as it was.", "The energies of the metals with a U, and of O₂, F₂ and Cl₂, each have a shift that is fitted to measured formation enthalpies.", "A label such as Ba1 counts that element's sites, in the structure's order.", "The formation energy is relative to bcc Ba, Fe's fitted energy, fcc Ir and O₂'s fitted energy.", "Its gap is called direct or indirect in the zone of the magnetic cell, which is twice as large as the crystal's primitive cell and folds its bands.", "The magnetic orders were compared without spin–orbit coupling, which is strong on Ir, and can change which is lowest.", "r²SCAN+U can choose the wrong magnetic order, or give one to a crystal that really has none."], "caution": "Some of these results are doubtful; see the notes after them.", "structure": {"cell": {"a": 5.705, "c": 7.004}, "sites": [["Ba", "1a", 0, 0, 0], ["Ba", "2d", "1/3", "2/3", 0.3348], ["Fe", "2d", "1/3", "2/3", 0.8558], ["Ir", "1b", 0, 0, 0.5], ["O", "3e", 0.5, 0, 0], ["O", "6i", 0.1612, 0.8388, 0.6597]], "relaxed_in": "r²SCAN+U (U = 2.5 eV on Fe)", "before_relaxation": {"source": "a calculated one from the Alexandria database", "space_group": "P-3m1", "cell": {"a": 5.777, "c": 7.086}, "sites": [["Ba", "1a", 0, 0, 0], ["Ba", "2d", "1/3", "2/3", 0.3302], ["Fe", "2d", "1/3", "2/3", 0.851], ["Ir", "1b", 0, 0, 0.5], ["O", "3e", 0.5, 0, 0], ["O", "6i", 0.1618, 0.8382, 0.6598]]}}, "values": {"formation_energy_eV_per_atom": -2.195, "energy_above_hull_meV_per_atom": 9, "band_gap_eV": 0.73, "gap_is_direct": true, "least_direct_gap_eV": 0.73, "density_g_per_cm3": 7.23, "volume_Å3_per_atom": 13.16, "magnetic_order": "antiferromagnetic", "kind_of_order_is_decided_in_this_method": true, "net_moment_μB_per_formula_unit": 0.0, "formation_energy_with_spin_orbit_eV_per_atom": -2.2, "band_gap_with_spin_orbit_eV": 0.64, "dimensions_of_bonding": 3, "is_polar": false, "nearest_neighbours_Å": {"Fe–O": 1.93, "Ir–O": 1.95, "Ba–O": 2.84}, "neighbours": {"Ba1": "12 O (6 at 2.85 and 6 at 2.87 Å) [BaO₁₂ cuboctahedron]", "Ba2": "12 O (3 at 2.84, 6 at 2.85 and 3 at 2.87 Å) [BaO₁₂ cuboctahedron]", "Fe": "6 O (3 at 1.93 and 3 at 2.19 Å) [FeO₆ octahedron, uneven bonds, angles 85 to 95°]", "Ir": "6 O at 1.95 Å [IrO₆ octahedron]", "O1": "2 Fe at 1.93 Å (180° apart) and 4 Ba (2 at 2.85 and 2 at 2.87 Å)", "O2": "1 Ir at 1.95 Å, 1 Fe at 2.19 Å (Ir–O–Fe 176°) and 4 Ba (1 at 2.84, 2 at 2.85 and 1 at 2.87 Å)"}, "shortest_distances_of_other_pairs_Å": {"Ba–Fe": 3.36, "Ba–Ir": 3.49, "Fe–Fe": 3.86}, "lowest_mixture_of_other_formulas": [{"formula": "Ba2IrO5", "space_group": "Pnma", "share_of_atoms": 0.533, "formation_energy_eV_per_atom": -2.159, "structure_is_from": "Alexandria"}, {"formula": "BaFe2O4", "space_group": "Cmc2_1", "share_of_atoms": 0.467, "formation_energy_eV_per_atom": -2.172, "structure_is_from": "the Materials Project"}], "energy_above_that_mixture_meV_per_atom": -29}, "notes_on_the_results": {"notes": ["Through its 12 O, Ba1 shares faces with 6 Ba, 6 Fe and 2 Ir, and corners with 12 Ba. Through its 12 O, Ba2 shares faces with 6 Ba, 5 Fe and 3 Ir, and corners with 12 Ba. Through its 6 O, Fe shares faces with 8 Ba, and corners with 3 Fe (Fe–O–Fe 180°) and 3 Ir. Through its 6 O, Ir shares faces with 8 Ba, and corners with 6 Fe.", "The crystal lies 9 meV per atom above another structure of this formula, one built by analogy with a form of Ba₃Fe₂TiO₉, in space group P6_3mc. That structure has a formation energy of −2.204 eV per atom and 13.6 Å³ per atom, and is listed with 30 atoms in its primitive cell. On its own mesh of k-points, that structure's gap is 0.8 eV in r²SCAN+U (a full calculation may find another magnetic order, and a gap that differs by about 1 eV).", "Occupations of the d shells' natural orbitals, out of 1 for each spin, with U = 2.5 eV on Fe: Fe, majority 1.00 × 3, 0.98 × 2 and minority 0.25 × 2, 0.12 × 3.", "The crystal has moments on Ir, which has no U, and in our tests on such compounds the gap in r²SCAN+U was typically a third of HSE06's."]}, "run_times": {"relaxation_and_ground_state": ["The learned potential PET-OMat, first guess at the structure, which DFT may not use (15 atoms): 9 s on 4 vCPUs (Intel Xeon).", "r²SCAN+U single point, 8 runs (15 atoms): from 18 s to 27 s (both of those: 100 k-points, spin-polarised, light settings) on 4 vCPUs, summing to 3.0 min.", "r²SCAN+U single point, 13 runs (spin-polarised): from 9 s (30 atoms, 50 k-points, light settings) to 22 s (30 atoms, 72 k-points, light settings) on 16 vCPUs (AMD EPYC), summing to 3.2 min.", "r²SCAN+U search for the lowest filling of the orbitals (15 atoms, 18 k-points, spin-polarised, light settings): 31 s on 4 vCPUs (AMD EPYC).", "r²SCAN+U relaxation, 3 runs (spin-polarised): from 15 s (15 atoms, 100 k-points, 5 steps) to 17 s (15 atoms, 243 k-points, 6 steps) on 16 vCPUs (AMD EPYC), summing to 48 s.", "r²SCAN+U single point with band energies, 3 runs (30 atoms, spin-polarised): from 11 s (36 k-points, bands at 8 k-points) to 32 s (144 k-points, bands at 57 k-points) on 16 vCPUs (AMD EPYC), summing to 60 s.", "r²SCAN+U+SOC single point with band energies (30 atoms, 36 k-points, bands at 8 k-points): 2.3 min on 16 vCPUs (AMD EPYC).", "Together these used 2.2 vCPU-hours."]}}